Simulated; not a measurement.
{"formula": "Mn2O(BO3)", "space_group": "P2_1/c", "property": "magnetic ordering temperature, exchange couplings and magnons", "method": {"name": "r²SCAN+U (U = 1.7 eV on Mn) fit to collinear orders' energies, with a classical Monte Carlo", "program": "The DFT code and UppASD 6.0.2", "known_error": "On oxides and fluorides with a U it was mostly too low, and came within a quarter of the measured ordering temperature for 7 of 9 in our first test but only 1 of 11 in a second, where it gave 0.1 to 2 times the measured one, and it was far too high for a ferromagnetic iodide."}, "notes": ["These values belong to the calculated collinear order, which may well not be the real one, and another order would have others.", "The couplings are from the energies of collinear orders, with the relaxed crystal held. 22 runs were made, in cells of up to 56 atoms. The k-meshes have 16 to 32 points.", "The Curie–Weiss temperature is much rougher than an ordering temperature, and can have the wrong sign where couplings compete.", "A coupling's neighbours are the number of such pairs that an atom of its first site has, on average.", "With a U the couplings and magnons may still be too strong. Classical spins order too low, which can hide that in the temperature.", "An element's sites are numbered as they come in the structure.", "The remaining notes are on the crystal's structure and ground state.", "In our tests on oxides, the gap in r²SCAN with a U missed measured ones by 0.5 eV on average, and was about as often too wide as too narrow.", "r²SCAN+U can choose the wrong magnetic order, or give one to a crystal that really has none."], "caution": "Some of these results are doubtful; see the notes after them.", "values": {"neel_temperature_K": 68, "mean_field_temperature_K": 163, "curie_weiss_temperature_K": 20, "model_keeps_the_order": null, "magnon_bandwidth_meV": null, "mean_spins_with_what_they_induce_μB": {"Mn1": 5.0, "Mn2": 4.0}, "chief_couplings": [{"pair": "Mn2–Mn2", "distance_Å": 2.87, "neighbours": 1, "spins": "opposed", "J_meV": -25.3}, {"pair": "Mn2–Mn2", "distance_Å": 3.07, "neighbours": 1, "spins": "opposed", "J_meV": -6.4}, {"pair": "Mn1–Mn1", "distance_Å": 3.26, "neighbours": 2, "spins": "parallel", "J_meV": -4.3}, {"pair": "Mn1–Mn1", "distance_Å": 4.97, "neighbours": 2, "spins": "opposed", "J_meV": -1.2}, {"pair": "Mn1–Mn2", "distance_Å": 3.34, "neighbours": 1, "spins": "parallel", "J_meV": 3.1}, {"pair": "Mn1–Mn2", "distance_Å": 3.36, "neighbours": 1, "spins": "parallel", "J_meV": 4.0}, {"pair": "Mn1–Mn2", "distance_Å": 3.49, "neighbours": 1, "spins": "opposed", "J_meV": 5.5}, {"pair": "Mn1–Mn2", "distance_Å": 3.59, "neighbours": 1, "spins": "parallel", "J_meV": 14.5}, {"pair": "Mn1–Mn2", "distance_Å": 3.7, "neighbours": 1, "spins": "opposed", "J_meV": -5.1}, {"pair": "Mn1–Mn2", "distance_Å": 4.82, "neighbours": 1, "spins": "parallel", "J_meV": 1.9}, {"pair": "Mn1–Mn2", "distance_Å": 5.08, "neighbours": 1, "spins": "opposed", "J_meV": 0.7}]}, "structure": {"cell": {"a": 3.262, "b": 9.521, "c": 9.802, "beta": 108.49}, "sites": [["Mn", "4e", 0.104, 0.0976, 0.3256], ["Mn", "4e", 0.2796, 0.6161, 0.56], ["B", "4e", 0.4397, 0.1714, 0.6355], ["O", "4e", 0.1052, 0.5115, 0.3869], ["O", "4e", 0.3665, 0.2459, 0.5083], ["O", "4e", 0.3548, 0.0322, 0.6288], ["O", "4e", 0.4081, 0.739, 0.7324]], "relaxed_in": "r²SCAN+U (U = 1.7 eV on Mn)", "starting_structure": "a calculated one from the Materials Project"}, "measured": ["The measured magnetic order is antiferromagnetic, down to 1.8 K, by magnetisation and heat capacity, on a single crystal (Kazak et al., arXiv:1504.05870, 2015).", "The measured Néel temperature is 26 K, by magnetisation and heat capacity, on a single crystal (Kazak et al., arXiv:1504.05870, 2015).", "A real order can be non-collinear, or repeat over a longer distance than any of the few arrangements that are calculated."], "ground_state": {"method": "r²SCAN+U", "program": "dft", "energy_above_hull_meV_per_atom": 0, "magnetic_order": "antiferromagnetic"}, "notes_on_the_results": {"notes": ["They are fitted to E = −Σ J e·e over pairs of unit vectors, so a positive J favours parallel spins. There are 16 couplings, out to 5.5 Å, which take in those of longer bonds. Of the couplings, 5 are too small to tell from none, and taken as none. The fit has no separate term for 2 bonds within that reach. The fit misses the energies by 0.63 meV per spin, where those energies span 41 meV per spin. So large a misfit could hide weak couplings that matter, so the results are rough.", "All of one atom's couplings add up to: Mn1 +16.2, Mn2 +54.0 meV. In such a sum each counts as positive where it favours this order. In the model, parallel spins lie 16 meV per spin above this order, with the structure held.", "Cooled in UppASD, the model ends in a spiral or canted state, 0.06 meV per spin below this order. That gain is 0.3% of the cooled state's energy. In that state the Mn1–Mn1 pairs at 3.26 Å that are parallel in this order have a mean cosine of +0.59, and the Mn1–Mn2 pairs at 3.49 Å that are opposed in this order have a mean cosine of −0.81. The gain is under twice what the fit misses its own energies by, so it doesn't show which state is really lower.", "In a classical Monte Carlo (UppASD) the cooled state orders at 68 K, against 163 K in mean field. That state isn't the collinear order that was calculated, but is nearly level with it and has no net moment either, so its temperatures are taken for the crystal's.", "With the same couplings, quantum spins that all had one S would have mean-field and Curie–Weiss temperatures (S + 1)/S times as large as these classical ones. But the model's moments differ in size, and if the real spins do too, no such factor holds."]}, "run_times": {"this_property": ["r²SCAN+U single point, 22 runs (spin-polarised): from 18 s (28 atoms, 32 k-points) to 2.8 min (56 atoms, 20 k-points) on 16 vCPUs, summing to 17 min.", "UppASD, classical Heisenberg Monte Carlo temperature scan with the model's ground state (8 spins and 40 couplings per cell, supercells of some thousands of spins): 40 s on 16 vCPUs (AMD EPYC).", "Together these used 4.7 vCPU-hours."]}}